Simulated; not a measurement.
{"material": "amorphous Ga₀.₆Ti₀.₄O₁.₇ on monolayer WSe₂", "family": "amorphous insulators on monolayer channels", "design": {"channel": "WSe2", "host": "Ga", "guest": "Ti", "share": 0.4, "nitrogen": 0}, "what": "one cell of amorphous Ga₀.₆Ti₀.₄O₁.₇", "formula": "Ga26Ti17O73", "method": "Quenched from the melt with the learned potential PET-MAD, which also gave the vibrations, and relaxed with its cell in r²SCAN (our DFT code). The gap with vibrations is from one snapshot, so its difference from the gap at rest is noisy. A gap is at Γ. It passes over one filled level for every 20 anions, and up to as many empty ones that are spread over fewer than ten atoms. The optical permittivity is from r²SCAN in VASP.", "check_against_measurements": {"summary": "This method failed its check, against 20 barriers for holes by photoemission on MoS₂ and WS₂ of one or more layers. A change of insulator was 1.31 eV off (root mean square), where 0.5 was allowed and predicting no change gives 1.28. The values were 1.0 eV off, and the worst, one each of TiO₂ and ZnO, 2.5 eV. Three changes of channel on silica were 0.95 eV off, against 0.57. Six conduction edges by internal photoemission were from 0.4 eV too low to 1.4 eV too high. These figures are from before hydrogen was tethered to the anions in the melt. The channel's gap, which the barrier for electrons subtracts, is unchecked, as are the density, the permittivity and the bonds.", "properties": {}}, "caveats": ["By our own rule, a cell is partly crystallised if its cations' strongest Bragg peak is over half a perfect crystal's. Glassy ones have 0.15 to 0.4 of it, and some lie between.", "The hybrid's gaps of these glasses can miss those of real films by about 2 eV either way. Silica's is 9.9 eV against a measured 8.9 (Afanas'ev and Stesmans, 2000)."], "quench_ps": 14.4, "partly_crystallised": false, "density_g_cm3": 4.071, "optical_permittivity_zz": 3.771, "gap_ev": {"r2scan": 3.6, "hse06": 4.9, "dielectric_dependent_pbe0": 5.692, "dielectric_dependent_pbe0_with_vibrations": 5.536}, "cations": {"Ga": {"anions_around": 4.385, "median_bond_angstrom": 1.883}, "Ti": {"anions_around": 5.176, "median_bond_angstrom": 1.929}}, "largest_force_left_ev_angstrom": 0.052, "structure_from_learned_potential": {"lattice_angstrom": [[11.577, 0.0, 0.0], [0.0, 11.577, 0.0], [0.0, 0.0, 11.577]], "sites_fractional": [["O", 0.4045, 0.8634, 0.9181], ["O", 0.3913, 0.5385, 0.8827], ["O", 0.3913, 0.9378, 0.7061], ["O", 0.0467, 0.5928, 0.322], ["Ga", 0.1077, 0.096, 0.1015], ["O", 0.3914, 0.1503, 0.3909], ["O", 0.026, 0.6441, 0.8138], ["Ga", 0.9025, 0.1493, 0.6959], ["Ti", 0.1187, 0.0221, 0.8424], ["Ga", 0.3309, 0.0422, 0.2861], ["O", 0.2092, 0.0243, 0.9949], ["Ga", 0.6149, 0.8629, 0.3964], ["Ga", 0.2997, 0.7251, 0.1619], ["O", 0.6107, 0.9579, 0.9271], ["Ga", 0.4781, 0.4091, 0.8875], ["O", 0.3056, 0.8791, 0.1496], ["Ga", 0.0733, 0.0106, 0.3653], ["Ti", 0.8797, 0.3642, 0.1571], ["Ga", 0.3002, 0.8053, 0.7105], ["Ga", 0.0283, 0.7499, 0.2736], ["O", 0.439, 0.3309, 0.7514], ["O", 0.8288, 0.6199, 0.4448], ["O", 0.8199, 0.5473, 0.9115], ["O", 0.4286, 0.2881, 0.1989], ["Ga", 0.1434, 0.1285, 0.6271], ["Ti", 0.7958, 0.3889, 0.8394], ["O", 0.7342, 0.8625, 0.5019], ["O", 0.7169, 0.0176, 0.2091], ["O", 0.6016, 0.7008, 0.8925], ["O", 0.7538, 0.8382, 0.0474], ["O", 0.8774, 0.7869, 0.2675], ["Ga", 0.6903, 0.9908, 0.0591], ["O", 0.176, 0.0696, 0.2566], ["Ti", 0.9378, 0.5093, 0.4052], ["Ti", 0.2115, 0.3602, 0.0015], ["O", 0.144, 0.6999, 0.1632], ["Ti", 0.4263, 0.6885, 0.8938], ["Ti", 0.6671, 0.0158, 0.6031], ["O", 0.1552, 0.2527, 0.0944], ["O", 0.8523, 0.8311, 0.8449], ["O", 0.8088, 0.0421, 0.6296], ["O", 0.1358, 0.0167, 0.5153], ["O", 0.5828, 0.0105, 0.4479], ["O", 0.6244, 0.4393, 0.9299], ["O", 0.9478, 0.7215, 0.0433], ["Ga", 0.5727, 0.7516, 0.6488], ["Ti", 0.8882, 0.1775, 0.9672], ["O", 0.8522, 0.3381, 0.9859], ["O", 0.6133, 0.7748, 0.2673], ["O", 0.0333, 0.1319, 0.9417], ["O", 0.2265, 0.0927, 0.7585], ["O", 0.0502, 0.8819, 0.9092], ["Ti", 0.5721, 0.2639, 0.6652], ["Ga", 0.3573, 0.4246, 0.2497], ["O", 0.2575, 0.7674, 0.5485], ["O", 0.9143, 0.386, 0.311], ["Ti", 0.9261, 0.8695, 0.0061], ["O", 0.2644, 0.7068, 0.8392], ["O", 0.5665, 0.1077, 0.7208], ["O", 0.0066, 0.4703, 0.5306], ["O", 0.5962, 0.2313, 0.0696], ["Ga", 0.1735, 0.5777, 0.8204], ["Ga", 0.04, 0.3971, 0.6617], ["O", 0.009, 0.0394, 0.7323], ["Ga", 0.526, 0.644, 0.1997], ["O", 0.9648, 0.7865, 0.6058], ["O", 0.5141, 0.7723, 0.4962], ["O", 0.8232, 0.0375, 0.9827], ["O", 0.1452, 0.8642, 0.7129], ["O", 0.3795, 0.33, 0.9891], ["O", 0.6313, 0.2496, 0.317], ["O", 0.6208, 0.8921, 0.7189], ["O", 0.428, 0.0918, 0.9311], ["O", 0.377, 0.6801, 0.2998], ["Ga", 0.1086, 0.5417, 0.1787], ["Ga", 0.6794, 0.5825, 0.9726], ["Ga", 0.1107, 0.8549, 0.5508], ["Ti", 0.5945, 0.3398, 0.196], ["O", 0.9317, 0.0676, 0.3621], ["O", 0.443, 0.7105, 0.7238], ["Ga", 0.2795, 0.329, 0.7316], ["Ti", 0.3667, 0.776, 0.4311], ["O", 0.0905, 0.8474, 0.3834], ["Ga", 0.8696, 0.0583, 0.222], ["O", 0.6763, 0.3559, 0.7228], ["Ga", 0.6965, 0.8328, 0.8671], ["O", 0.8289, 0.2155, 0.8175], ["O", 0.2914, 0.4065, 0.3876], ["O", 0.4252, 0.6763, 0.0731], ["Ga", 0.755, 0.751, 0.1814], ["Ti", 0.5572, 0.1723, 0.4267], ["O", 0.6725, 0.6252, 0.1246], ["Ga", 0.3357, 0.2837, 0.4659], ["O", 0.5081, 0.4864, 0.233], ["O", 0.7148, 0.6822, 0.6506], ["O", 0.1848, 0.4633, 0.7045], ["O", 0.662, 0.1805, 0.5488], ["O", 0.4131, 0.0649, 0.1499], ["O", 0.9195, 0.4201, 0.7596], ["O", 0.126, 0.5049, 0.9565], ["Ti", 0.8186, 0.7352, 0.5494], ["O", 0.2464, 0.4728, 0.1473], ["O", 0.197, 0.301, 0.861], ["O", 0.9895, 0.9771, 0.1306], ["Ga", 0.9979, 0.7962, 0.7718], ["Ti", 0.4471, 0.1994, 0.0608], ["Ga", 0.9696, 0.5829, 0.96], ["O", 0.4881, 0.2926, 0.5242], ["O", 0.0201, 0.2383, 0.6312], ["O", 0.3616, 0.9128, 0.3733], ["Ti", 0.4866, 0.9934, 0.8125], ["O", 0.2489, 0.2524, 0.594], ["O", 0.7319, 0.4074, 0.1698], ["O", 0.901, 0.1998, 0.1408], ["O", 0.9733, 0.4921, 0.1101], ["Ti", 0.3486, 0.9634, 0.0275]]}, "structure_after_r2scan": {"lattice_angstrom": [[11.506, -0.011, 0.132], [-0.011, 11.606, -0.323], [0.132, -0.323, 11.602]], "sites_fractional": [["O", 0.4094, 0.8609, 0.9181], ["O", 0.3837, 0.5371, 0.8769], ["O", 0.3877, 0.9336, 0.7115], ["O", 0.0573, 0.5959, 0.3122], ["Ga", 0.1098, 0.0941, 0.1057], ["O", 0.3973, 0.1436, 0.3827], ["O", 0.0289, 0.6403, 0.8235], ["Ga", 0.9055, 0.145, 0.6952], ["Ti", 0.1159, 0.0161, 0.8399], ["Ga", 0.3306, 0.0266, 0.2795], ["O", 0.2071, 0.0123, 0.9954], ["Ga", 0.6172, 0.8523, 0.3973], ["Ga", 0.2995, 0.7375, 0.1627], ["O", 0.609, 0.9658, 0.9288], ["Ga", 0.4746, 0.4108, 0.8869], ["O", 0.3201, 0.8911, 0.1582], ["Ga", 0.0683, 0.009, 0.369], ["Ti", 0.8761, 0.3742, 0.1534], ["Ga", 0.2973, 0.7996, 0.7107], ["Ga", 0.021, 0.7484, 0.2727], ["O", 0.4407, 0.326, 0.751], ["O", 0.843, 0.6121, 0.4445], ["O", 0.8178, 0.5455, 0.9033], ["O", 0.4273, 0.2952, 0.2032], ["Ga", 0.1529, 0.1297, 0.626], ["Ti", 0.7977, 0.3832, 0.8371], ["O", 0.7353, 0.8553, 0.5022], ["O", 0.7126, 0.0368, 0.213], ["O", 0.5981, 0.701, 0.8846], ["O", 0.7433, 0.8462, 0.0496], ["O", 0.8689, 0.7835, 0.2736], ["Ga", 0.6856, 0.9998, 0.064], ["O", 0.1741, 0.0652, 0.2601], ["Ti", 0.9593, 0.5079, 0.4015], ["Ti", 0.2175, 0.3569, 0.0085], ["O", 0.1427, 0.712, 0.1545], ["Ti", 0.4237, 0.6896, 0.8919], ["Ti", 0.6702, 0.0121, 0.5979], ["O", 0.1683, 0.2466, 0.0981], ["O", 0.8477, 0.8257, 0.8459], ["O", 0.8132, 0.039, 0.6219], ["O", 0.1285, 0.0126, 0.5196], ["O", 0.5848, 0.0021, 0.4472], ["O", 0.6218, 0.438, 0.9257], ["O", 0.9277, 0.7284, 0.0503], ["Ga", 0.5699, 0.7482, 0.6454], ["Ti", 0.8889, 0.1775, 0.9677], ["O", 0.8565, 0.3408, 0.9849], ["O", 0.613, 0.7737, 0.261], ["O", 0.0365, 0.1322, 0.9495], ["O", 0.2214, 0.0929, 0.7587], ["O", 0.0433, 0.879, 0.9131], ["Ti", 0.5752, 0.258, 0.662], ["Ga", 0.3542, 0.4341, 0.2578], ["O", 0.2516, 0.7644, 0.5484], ["O", 0.9266, 0.3883, 0.3032], ["Ti", 0.9176, 0.8787, 0.0078], ["O", 0.2626, 0.7089, 0.8415], ["O", 0.5678, 0.1049, 0.7172], ["O", 0.0275, 0.4641, 0.5242], ["O", 0.5993, 0.2341, 0.074], ["Ga", 0.1779, 0.5739, 0.8333], ["Ga", 0.0443, 0.3939, 0.6553], ["O", 0.9991, 0.0337, 0.7457], ["Ga", 0.5251, 0.6459, 0.193], ["O", 0.9651, 0.7795, 0.6107], ["O", 0.5124, 0.7686, 0.4948], ["O", 0.8229, 0.0369, 0.9841], ["O", 0.1426, 0.8632, 0.7179], ["O", 0.384, 0.3328, 0.9925], ["O", 0.6303, 0.2565, 0.321], ["O", 0.6196, 0.8902, 0.7184], ["O", 0.4236, 0.092, 0.9311], ["O", 0.3703, 0.684, 0.2948], ["Ga", 0.1111, 0.5522, 0.1544], ["Ga", 0.6744, 0.5847, 0.959], ["Ga", 0.1071, 0.8532, 0.5529], ["Ti", 0.5937, 0.3444, 0.2044], ["O", 0.9307, 0.0776, 0.3651], ["O", 0.4391, 0.706, 0.7199], ["Ga", 0.2816, 0.3302, 0.7326], ["Ti", 0.364, 0.7759, 0.4325], ["O", 0.0813, 0.8472, 0.3858], ["Ga", 0.8664, 0.0755, 0.2269], ["O", 0.6817, 0.3502, 0.7194], ["Ga", 0.6916, 0.8359, 0.8676], ["O", 0.8273, 0.2104, 0.8198], ["O", 0.2999, 0.4081, 0.3988], ["O", 0.4233, 0.6791, 0.0692], ["Ga", 0.7608, 0.7477, 0.1692], ["Ti", 0.5618, 0.1638, 0.4208], ["O", 0.6707, 0.6254, 0.1117], ["Ga", 0.3423, 0.2799, 0.461], ["O", 0.5063, 0.4939, 0.2348], ["O", 0.7113, 0.6767, 0.6433], ["O", 0.1856, 0.4601, 0.711], ["O", 0.6662, 0.1729, 0.5444], ["O", 0.4168, 0.0718, 0.1469], ["O", 0.9201, 0.4121, 0.7528], ["O", 0.1317, 0.5107, 0.9723], ["Ti", 0.8201, 0.7302, 0.5485], ["O", 0.2475, 0.4717, 0.1523], ["O", 0.2012, 0.3036, 0.8644], ["O", 0.9832, 0.9848, 0.1324], ["Ga", 0.9962, 0.7877, 0.7756], ["Ti", 0.4482, 0.2046, 0.065], ["Ga", 0.9597, 0.5896, 0.964], ["O", 0.4925, 0.284, 0.5237], ["O", 0.0252, 0.2315, 0.6332], ["O", 0.3546, 0.9129, 0.3842], ["Ti", 0.49, 0.9945, 0.8089], ["O", 0.2554, 0.25, 0.5918], ["O", 0.7296, 0.4172, 0.1788], ["O", 0.8941, 0.2081, 0.1399], ["O", 0.9623, 0.5068, 0.1085], ["Ti", 0.3522, 0.9679, 0.0238]]}, "run_times": ["r²SCAN and HSE06 on the channel in our DFT code, 2 runs (3 to 12 atoms): 24 to 45 s each on 16 vCPUs (AMD EPYC, Intel Xeon).", "melt, quench and vibrations of the glass with PET-MAD, 6 runs (116 atoms): 2,229 to 3,043 s each on 4 vCPUs (AMD EPYC).", "r²SCAN relaxation of the glass in our DFT code, 6 runs (116 atoms): 221 to 448 s each on 16 vCPUs (AMD EPYC).", "levels of the glass in our DFT code, once with HSE06 and twice with dielectric-dependent PBE0, 6 runs (116 atoms): 527 to 951 s each on 16 vCPUs (AMD EPYC, Intel Xeon).", "melt and quench of the film with PET-MAD, 16 runs (147 atoms): 1,095 to 5,265 s each on 4 vCPUs (AMD EPYC, Intel Xeon).", "relaxation of the sheet on the film with PET-MAD and D3, 16 runs (183 atoms): 230 to 842 s each on 4 vCPUs (AMD EPYC, Intel Xeon).", "r²SCAN+rVV10 relaxation of the stack in our DFT code, 16 runs (183 atoms): 98 to 645 s each on 16 vCPUs (AMD EPYC, Intel Xeon)."]}